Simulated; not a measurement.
{"formula": "La3Pt4Ga7", "space_group": "C2/m", "property": "plasma frequency and Fermi velocity", "method": {"name": "r²SCAN", "program": "The DFT code and BoltzTraP2 26.3.1", "known_error": "In our tests on 28 metals, its plasma frequencies missed the measured ones by 13% in the median and were mostly too high, most of all in the magnets Fe and FeSn, at 1.7 and 2.6 times the measured."}, "notes": ["BoltzTraP2 interpolated the bands from 4591 irreducible k-points. The sums over the Fermi surface are at 300 K, without spin–orbit coupling. The plasma frequency is Drude's, unscreened. All electrons are taken to have one mean free path λ, which isn't calculated. Correlations that make electrons heavier are left out."], "values": {"plasma_frequency_eV": 3.14, "rms_fermi_velocity_1e5_m_per_s": 3.77, "resistivity_times_mean_free_path_1e-16_ohm_m2": 20.6, "lowest_plasma_frequency_eV": 2.41, "highest_plasma_frequency_eV": 3.83, "resistivity_times_mean_free_path_along_best_axis_1e-16_ohm_m2": 14.8, "resistivity_times_mean_free_path_along_worst_axis_1e-16_ohm_m2": 32.2}, "structure": {"cell": {"a": 16.067, "b": 4.407, "c": 9.399, "beta": 124.03}, "sites": [["La", "2a", 0, 0, 0], ["La", "4i", 0.3102, 0, 0.3038], ["Pt", "4i", 0.1231, 0, 0.857], ["Pt", "4i", 0.3444, 0, 0.7135], ["Ga", "2c", 0, 0, 0.5], ["Ga", "4i", 0.1585, 0, 0.4297], ["Ga", "4i", 0.3237, 0, 0.9678], ["Ga", "4i", 0.4993, 0, 0.2865]], "relaxed_in": "r²SCAN", "starting_structure": "a calculated one from the Alexandria database"}, "ground_state": {"method": "r²SCAN", "program": "dft", "energy_above_hull_meV_per_atom": 62, "magnetic_order": "none"}, "notes_on_the_results": {"notes": ["The plasma frequency is 3.83 eV along b, 3.02 at 13° from the normal to the bc plane and 2.41 at 13° from c, with a root mean square of 3.14. On their own k-mesh, these sums have 0.52 states per eV and atom at the Fermi level.", "The resistivity times λ is 14.8 × 10⁻¹⁶ Ω m² along b, 21.1 at 10° from the normal to the bc plane and 32.2 at 10° from c, with a harmonic mean of 20.6."]}, "run_times": {"this_property": ["r²SCAN single point with band energies, 13 runs (14 atoms, 189 k-points): from 16 s (bands at 85 k-points) to 88 s (bands at 320 k-points) on 16 vCPUs, summing to 10 min.", "BoltzTraP2, band interpolation and Boltzmann transport, 4 runs (14 atoms, 8 bands): from 4 s (85 irreducible k-points) to 13 s (1,566 irreducible k-points) on 4 vCPUs (AMD EPYC), summing to 26 s.", "BoltzTraP2, band interpolation and Boltzmann transport (14 atoms, 8 bands, 4,591 irreducible k-points): 51 s on 32 vCPUs (AMD EPYC).", "Together these used 3.2 vCPU-hours."]}}